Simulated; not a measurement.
{"formula": "GaP", "space_group": "F-43m", "property": "point defect", "of": {"defect": "Zn on Ga's site"}, "method": {"name": "r²SCAN supercell at one k-point, searched from several starting structures in PBEsol, corrected for its size, and set against HSE06's band edges, with the energies of the states that are stable or nearly so from a larger supercell of 128 atoms", "program": "VASP 6.6.1, with our DFT code for the band edges and the permittivity, and pydefect 0.10.1 for the correction", "known_error": "Twenty-four acceptors' levels were 0.26 eV from measured ones on average, and mostly too deep; formation energies were 0.5 eV off for Schottky and Frenkel pairs, nearly all in halides, and a like calculation of neutral oxygen vacancies was 0.8 eV off; those tests had no larger supercell, with which 21 acceptors' error fell from 0.22 to 0.16 eV."}, "notes": ["Charges from +1 to −1 were calculated, in a supercell of 54 atoms whose images lie 11.6 Å apart. There, at one mean-value k-point, away from Γ, VASP relaxed eight defect structures with PBEsol, and then, with r²SCAN, the best at each charge that the defect held. A relaxation stops, often at its first step in the second functional, once it is predicted to gain under 4 meV more in the first or 8 meV in the second, and that gain is counted. One that runs out of steps may have up to 50 meV left. The size correction (after Kumagai and Oba) uses a static permittivity of 11.4.", "Only the nearest neighbours are listed, so longer bonds may be left out.", "The remaining notes are on the crystal's structure and ground state.", "The gap in r²SCAN is typically 20 to 30% too narrow, by our tests."], "caution": "Some of these results are doubtful; see the notes after them.", "values": {"host_band_gap_eV": 2.27, "stable_charges": [0, -1], "transition_levels": [{"charges": "0/-1", "above_valence_band_eV": 0.06, "below_conduction_band_eV": 2.21, "kind": "shallow acceptor"}], "formation_energy_with_fermi_level_at_valence_band_top_eV": {"0": 0.91, "-1": 0.97}, "formation_energy_with_fermi_level_in_mid_gap_eV": -0.16, "growth_for_these_energies": {"favours_the_defect": "most", "chemical_potentials_from_elements_at_0_K_eV": {"Zn": -0.2, "Ga": -0.65}, "in_equilibrium_with": ["solid ZnP₂ from the Materials Project", "solid Zn₃P₂ from the Materials Project"]}}, "measured": ["Measured on GaP (zincblende, F-43m): defect level above the valence band 0.0697 eV (for Zn, acceptor, Ga site).", "Measured on GaP (F-43m): defect level above the valence band 69.7 meV (for Zn, acceptor).", "Measured on GaP (F-43m): defect level above the valence band 70 meV (for Zn, acceptor, isolated, approximate).", "Measured on GaP (F-43m): defect level above the valence band 0.07 eV (for Zn, acceptor)."], "structure": {"cell": {"a": 5.452}, "sites": [["Ga", "4a", 0, 0, 0], ["P", "4c", 0.25, 0.25, 0.25]], "relaxed_in": "r²SCAN", "starting_structure": "a measured one from the Crystallography Open Database"}, "ground_state": {"method": "r²SCAN", "program": "our DFT code", "energy_above_hull_meV_per_atom": 0, "magnetic_order": "none"}, "notes_on_the_results": {"notes": ["Aligned by the mean electrostatic potential, HSE06's valence-band top lies 0.25 eV below r²SCAN's, and its conduction-band bottom 0.16 eV above r²SCAN's, whose gap is 1.85 eV with the supercell's settings. Unless it is said below, a deep level stays put while those edges move, so its depth changes by that edge's shift.", "With r²SCAN, VASP also relaxed the states that are stable or nearly so in a larger supercell, of 128 atoms whose images lie 15.4 Å apart, and corrected them likewise. That changed their energies by 0.00 eV at −1. The results include those changes, while the structures and any other state's energy are the first cell's. Counting from the valence-band top, the first cell alone gave (0/−1) shallow, about 0.059 eV from the valence-band top by a hydrogen-like model.", "The level (0/−1) is shallow: no deeper state of its hole was found by a search that began in PBEsol, and a hydrogen-like model with a calculated band mass of 0.57 free-electron masses binds it by roughly 0.059 eV.", "At a charge of −1, it has 4 P at 2.35 Å, where Ga had 4 P at 2.36 Å.", "With the Fermi level at the valence-band top, the formation energy is 1.84 eV at a charge of +1. By these runs that charge is never stable, and in a larger cell the defect may not keep it.", "With the Fermi level less than 1.29 eV below the conduction-band bottom its energy is below zero, so it would form until it had pushed the Fermi level back."]}, "run_times": {"this_property": ["Our DFT code, r²SCAN single point (2 atoms, 6×6×6 k-mesh): 5 s on 4 vCPUs (Intel Xeon).", "Our DFT code, HSE06 single point with band energies (2 atoms, 6×6×6 k-mesh, bands at 2 k-points): 8 s on 16 vCPUs (AMD EPYC).", "Our DFT code, r²SCAN single point with band energies (2 atoms, 432 k-points, bands at 4 k-points): 2 s on 4 vCPUs (AMD EPYC 9R45).", "Our DFT code, r²SCAN DFPT Γ-point phonons, permittivity and Born charges with their ground state (2 atoms, 7×7×7 k-mesh, 12×12×12 k-mesh for the density and further k-points of its own for the field's response): 9 s on 4 vCPUs (Intel Xeon 6975P-C).", "pydefect, finite-size charge corrections, 8 runs: 2 s each on 4 vCPUs, summing to 16 s.", "Its runs, timed or not, include those on the perfect crystal, and any on an element, but not those behind its hull of competing phases."]}}